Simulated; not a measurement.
{"formula": "BaSnO3", "space_group": "Pm-3m", "property": "lattice thermal conductivity", "of": {"temperature_K": 300}, "method": {"name": "the phonons' Boltzmann equation with three-phonon, four-phonon and isotope scattering, and wave-like tunnelling between branches, on forces from r²SCAN", "program": "The DFT code, phono3py 4.13 and FourPhonon 1.3, with our own scripts for the force constants", "known_error": "In our test of r²SCAN near 300 K on 44 crystals that are bonded in three dimensions, it lay typically 13% above single crystals' measured values and 50% above polycrystals', and one in ten was off by a factor of 2."}, "notes": ["The conductivity is a mean over directions, for the perfect lattice as it is at 0 K, whether or not that survives to this temperature.", "The force constants were fitted to the forces in 74 randomly displaced supercells, with Born charges found by perturbation theory with r²SCAN.", "The strongest bonds set the cubic forces' share, which says little of a loosely held atom.", "The carriers' medians are weighted by the heat that each mode carries, and that of the free path needn't be the product of the other two. These medians follow whichever modes still carry the heat, so more scattering can raise them.", "Branches are counted from the lowest at each wavevector.", "The phonons' mesh has 2,197 wavevectors, and a listed mode's share of the heat is that of all its equivalent wavevectors together. The modes nearest Γ also stand for the longer waves that the mesh misses, so their shares, and those of the lowest frequencies, depend on the mesh.", "Tunnelling between branches is in the conductivity, and is left out of the shares of the heat and of the medians.", "The grains' walls are taken to scatter every phonon.", "Wavevectors q are in the reciprocal axes of the conventional cell.", "The values leave out spin–orbit coupling.", "The remaining notes are on the crystal's structure and ground state.", "The gap of an oxide of Zn, Cd, In or tetravalent Sn in r²SCAN is often half the real one."], "values": {"conductivity_W_per_m_K": 8.5, "isotopically_pure_conductivity_W_per_m_K": 8.6, "conductivity_in_100_nm_grains_W_per_m_K": 6.2, "frequency_below_which_heat_is_carried_in_100_nm_grains_cm-1": {"50%": 140, "90%": 294}, "percent_of_heat_by_the_lowest_three_branches_in_100_nm_grains": 43, "lattice_thermal_diffusivity_mm2_per_s": 3.5, "isochoric_heat_capacity_MJ_per_m3_K": 2.43, "heat_carriers": {"median_free_path_nm": 15, "median_speed_km_per_s": 3.3, "median_lifetime_ps": 6.7, "percent_of_heat_capacity_that_carries_half_the_heat": 2.8}, "frequency_below_which_heat_is_carried_cm-1": {"50%": 90, "90%": 264}, "percent_of_heat_by_frequency_cm-1": {"0 to 50": 23, "50 to 100": 29, "100 to 150": 13, "150 to 200": 16, "200 to 250": 6, "250 to 300": 5, "300 to 350": 2, "over 350": 4}, "percent_of_heat_by_branch": {"1": 15, "2": 17, "3": 25, "4": 7, "5": 10, "6": 8, "7 to 15": 18}, "modes_that_carry_the_most_heat": [{"branch": 3, "at": "q = (1/13, 0, 0)", "equivalent_wavevectors": 6, "frequency_cm-1": 39, "speed_km_per_s": 6.0, "lifetime_ps": 51, "percent_of_heat": 6.7}, {"branch": 3, "at": "q = (1/13, 1/13, 0)", "equivalent_wavevectors": 12, "frequency_cm-1": 55, "speed_km_per_s": 5.9, "lifetime_ps": 25, "percent_of_heat": 5.4}, {"branch": 3, "at": "q = (2/13, 1/13, 0)", "equivalent_wavevectors": 24, "frequency_cm-1": 83, "speed_km_per_s": 5.0, "lifetime_ps": 14, "percent_of_heat": 3.4}, {"branch": 2, "at": "q = (1/13, 1/13, 0)", "equivalent_wavevectors": 12, "frequency_cm-1": 33, "speed_km_per_s": 3.6, "lifetime_ps": 40, "percent_of_heat": 3.1}, {"branch": 1, "at": "q = (1/13, 0, 0)", "equivalent_wavevectors": 6, "frequency_cm-1": 23, "speed_km_per_s": 3.7, "lifetime_ps": 58, "percent_of_heat": 2.8}, {"branch": 2, "at": "q = (1/13, 0, 0)", "equivalent_wavevectors": 6, "frequency_cm-1": 23, "speed_km_per_s": 3.7, "lifetime_ps": 58, "percent_of_heat": 2.8}, {"branch": 3, "at": "q = (1/13, 1/13, 1/13)", "equivalent_wavevectors": 8, "frequency_cm-1": 67, "speed_km_per_s": 5.8, "lifetime_ps": 22, "percent_of_heat": 2.7}, {"branch": 3, "at": "q = (2/13, 1/13, 1/13)", "equivalent_wavevectors": 24, "frequency_cm-1": 90, "speed_km_per_s": 4.8, "lifetime_ps": 11, "percent_of_heat": 2.3}], "heat_capacity_weighted_anharmonic_linewidth_percent_of_frequency": 2.3, "cubic_forces_at_classical_thermal_displacements_percent_of_harmonic": 14, "four_phonon_percent_of_heat_carrying_phonons_scattering": 13, "tunnelling_percent_of_conductivity": 4}, "measured": ["The measured thermal conductivity of the lattice is 13.2 W/(m K), at 300 K, by the 3ω method, on a single crystal (quoted by Chen et al., The Journal of Physical Chemistry C, 2018).", "Defects scatter too, so a real sample's value tends to lie below a perfect crystal's.", "Measured: thermal conductivity 9.7 W/(m K) (ceramic, 298 K, 95% dense, laser flash).", "Measured: thermal conductivity 9.7 W/(m K) (polycrystal, 95% dense, 295 K, from thermal diffusivity and heat capacity)."], "structure": {"cell": {"a": 4.131}, "sites": [["Ba", "1a", 0, 0, 0], ["Sn", "1b", 0.5, 0.5, 0.5], ["O", "3c", 0, 0.5, 0.5]], "relaxed_in": "r²SCAN", "starting_structure": "a calculated one from the Open Quantum Materials Database"}, "ground_state": {"method": "r²SCAN", "program": "dft", "energy_above_hull_meV_per_atom": 0, "magnetic_order": "none"}, "notes_on_the_results": {"notes": ["The conductivity would be 16% higher without four-phonon scattering, and 2% lower in the relaxation-time approximation.", "Our own correction for the longest sound waves, which phono3py's mesh samples poorly, gives 10% of the conductivity.", "Tunnelling isn't calculated again for the mean values without four-phonon scattering, with one isotope of each element and in grains, but is held at 0.30 W/(m K).", "By the fitted force constants, the lowest optical mode at Γ is 131 cm⁻¹, with 55% of its kinetic energy on Ba, 30% on Sn and 16% on O; and the lowest mode of the waves that double the cell, at R, is 68 cm⁻¹, with 100% of its kinetic energy on O.", "A separate calculation of its harmonic spectrum, by frozen waves, found no imaginary mode at its own wavevectors.", "The remaining notes are on the crystal's structure and ground state.", "The crystal's relaxation began in space group Pnma with 20 atoms in the primitive cell, and ended within 0.03 Å of the higher symmetry of space group Pm-3m."]}, "run_times": {"this_property": ["Drawing of randomly displaced supercells: 1 s on 4 vCPUs (Intel Xeon).", "r²SCAN single point, 74 runs: from 9 s (20 atoms, 18 k-points) to 36 s (30 atoms, 18 k-points) on 4 vCPUs (AMD EPYC), summing to 24 min.", "r²SCAN single point, 4 runs (30 atoms): from 10 s (36 k-points) to 21 s (48 k-points) on 16 vCPUs (AMD EPYC), summing to 60 s.", "r²SCAN DFPT permittivity and Born charges with their ground state (5 atoms, 256 k-points, further k-points of its own for the field's response): 16 s on 4 vCPUs (AMD EPYC).", "phono3py and FourPhonon, phonon Boltzmann transport with three-phonon scattering and randomly sampled four-phonon processes, after a fit of force constants to given forces (5 atoms, 2,197 three-phonon q-points): 85 s on 16 vCPUs (AMD EPYC).", "Together these used 2.3 vCPU-hours."]}}